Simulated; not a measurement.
{"formula": "Ca4In2Al", "space_group": "R-3m", "property": "electric field gradients and quadrupole couplings", "method": {"name": "r²SCAN", "program": "dft", "known_error": "In our tests on 74 crystals, 83 quadrupole couplings of various elements lay typically 10% from the measured ones, and within 25% four times in five, though small ones can be far off."}, "notes": ["The gradients are for atoms at rest. Vzz is the tensor's principal value of largest size. A coupling is the size of eQVzz/h, for the isotope's tabulated quadrupole moment Q (Stone, IAEA, INDC(NDS)-0833, 2021). A site's number counts its element's sites in the structure's order.", "Spin–orbit coupling is left out, which can move the gradients at and beside In. In our tests it moved some heavy elements' by next to nothing, and Bi's in Bi₂Se₃ by over half."], "caution": "Some of these results are doubtful; see the notes after them.", "structure": {"cell": {"a": 5.337, "c": 26.36}, "sites": [["Ca", "6c", 0, 0, 0.125], ["Ca", "6c", 0, 0, 0.3753], ["In", "6c", 0, 0, 0.2525], ["Al", "3a", 0, 0, 0]], "relaxed_in": "r²SCAN", "starting_structure": "a calculated one from the Alexandria database"}, "values": {"sites": {"Ca1": {"Vzz_1e21_V_per_m2": -1.09, "asymmetry": 0.0, "isotope": "43Ca", "quadrupole_coupling_size_MHz": 1.08, "highest_NQR_line_MHz": 0.231}, "Ca2": {"Vzz_1e21_V_per_m2": 0.98, "asymmetry": 0.0, "isotope": "43Ca", "quadrupole_coupling_size_MHz": 0.969, "highest_NQR_line_MHz": 0.208}, "In": {"Vzz_1e21_V_per_m2": -0.86, "asymmetry": 0.0, "isotope": "115In", "quadrupole_coupling_size_MHz": 16.1, "highest_NQR_line_MHz": 2.69}, "Al": {"Vzz_1e21_V_per_m2": 0.13, "asymmetry": 0.0, "Vzz_axis": "along c (towards a neighbouring Ca)", "isotope": "27Al", "quadrupole_coupling_size_MHz": 0.47, "highest_NQR_line_MHz": 0.141}}}, "ground_state": {"method": "r²SCAN", "program": "dft", "energy_above_hull_meV_per_atom": 89, "magnetic_order": "none"}, "notes_on_the_results": {"notes": ["By Löwdin's projections, Al's p orbital along the axis of Vzz holds 0.72 electrons, and the two across it 0.72 each on average. These counts move charge from anions to cations, so they compare only between sites with like neighbours, and to about 0.03 electron. In our tests an imbalance of under 0.2 electron followed the gradient poorly.", "At Ca1, Ca2 and In, a coarser mesh of k-points may change the gradient by up to a quarter, or by 0.04 × 10²¹ V/m² where it is small."]}, "run_times": {"this_property": ["r²SCAN single point with electric field gradients (7 atoms, 2,048 k-points): 12 s on 16 vCPUs (Intel Xeon).", "r²SCAN single point with electric field gradients (7 atoms, 864 k-points): 28 s on 4 vCPUs (Intel Xeon).", "r²SCAN single point (7 atoms, 500 k-points): 23 s on 4 vCPUs (Intel Xeon).", "Together these used 6.6 vCPU-minutes."]}}